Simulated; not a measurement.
{"formula": "Bi2ZnVO6", "space_group": "Cm", "property": "electric field gradients and quadrupole couplings", "method": {"name": "r²SCAN+U (U = 1 eV on V)", "program": "dft", "known_error": "In our tests on 74 crystals, none a known magnet or with a U, 83 quadrupole couplings lay typically 10% from the measured ones, but small ones can be far off, and in four salts with nearly degenerate d orbitals Fe's Mössbauer splittings were mostly 1.6 to 3 times too large."}, "notes": ["The gradients are for atoms at rest. Vzz is the tensor's principal value of largest size. A coupling is the size of eQVzz/h, for the isotope's tabulated quadrupole moment Q (Stone, IAEA, INDC(NDS)-0833, 2021, and for Bi arXiv:2503.19488). A site's number counts its element's sites in the structure's order. The gradients are calculated with harder PAW data than usual, which can change the gradients at elements other than Bi by about a tenth.", "Spin–orbit coupling is left out, which can move the gradients at and beside Bi. In our tests it moved some heavy elements' by next to nothing, and Bi's in Bi₂Se₃ by over half.", "The gradients are those of the magnetic state, whose order, uneven filling of the orbitals or slight distortion can give a site a gradient or an asymmetry that the structure's symmetry forbids. Where it makes a site's atoms differ, the largest is given. An NQR line leaves out the hyperfine field of that order, which would split it.", "The remaining notes are on the crystal's structure and ground state.", "With spin–orbit coupling a gap in r²SCAN+U is usually too narrow, so it needn't be nearer the real one than the gap without.", "r²SCAN+U can choose the wrong magnetic order, or give one to a crystal that really has none.", "A U can give moments to a compound with one d electron that really has none, as it does the metal SrVO₃, and VO₂, whose ions really pair."], "caution": "Some of these results are doubtful; see the notes after them.", "values": {"sites": {"Bi": {"Vzz_1e21_V_per_m2": -38.6, "asymmetry": 0.8, "Vzz_axis": "at 31° to its shortest bond (to O)", "isotope": "209Bi", "quadrupole_coupling_size_MHz": 394, "highest_NQR_line_MHz": 62.1}, "Zn": {"Vzz_1e21_V_per_m2": -5.04, "asymmetry": 0.17, "isotope": "67Zn", "quadrupole_coupling_size_MHz": 14.9, "highest_NQR_line_MHz": 4.43}, "V": {"Vzz_1e21_V_per_m2": 10.0, "asymmetry": 0.03, "isotope": "51V", "quadrupole_coupling_size_MHz": 12.6, "highest_NQR_line_MHz": 2.69}, "O1": {"Vzz_1e21_V_per_m2": 1.53, "asymmetry": 0.0, "isotope": "17O", "quadrupole_coupling_size_MHz": 0.944, "highest_NQR_line_MHz": 0.283}, "O2": {"Vzz_1e21_V_per_m2": -0.74, "asymmetry": 0.48, "isotope": "17O", "quadrupole_coupling_size_MHz": 0.461, "highest_NQR_line_MHz": 0.133}, "O3": {"Vzz_1e21_V_per_m2": 1.11, "asymmetry": 0.97, "isotope": "17O", "quadrupole_coupling_size_MHz": 0.69, "highest_NQR_line_MHz": 0.183}, "O4": {"Vzz_1e21_V_per_m2": -3.08, "asymmetry": 0.5, "isotope": "17O", "quadrupole_coupling_size_MHz": 1.9, "highest_NQR_line_MHz": 0.547}, "O5": {"Vzz_1e21_V_per_m2": -2.31, "asymmetry": 0.69, "isotope": "17O", "quadrupole_coupling_size_MHz": 1.43, "highest_NQR_line_MHz": 0.399}}}, "structure": {"cell": {"a": 7.605, "b": 7.467, "c": 6.011, "beta": 127.64}, "sites": [["Bi", "4b", 0, 0.2367, 0], ["Zn", "2a", 0.0541, 0, 0.5527], ["V", "2a", 0.5629, 0, 0.5966], ["O", "2a", 0.3922, 0, 0.7305], ["O", "2a", 0.3851, 0, 0.2432], ["O", "2a", 0.8702, 0, 0.7045], ["O", "2a", 0.8988, 0, 0.1598], ["O", "4b", 0.1351, 0.2531, 0.7267]], "relaxed_in": "r²SCAN+U (U = 1 eV on V)", "starting_structure": "a calculated one from the Alexandria database"}, "ground_state": {"method": "r²SCAN+U", "program": "dft", "energy_above_hull_meV_per_atom": 28, "magnetic_order": "antiferromagnetic"}, "notes_on_the_results": {"notes": ["By Löwdin's projections, Bi's p orbital along the axis of Vzz holds 0.64 electrons, and the two across it 0.53 each on average. These counts move charge from anions to cations, so they compare only between sites with like neighbours, and to about 0.03 electron. In our tests an imbalance of under 0.2 electron followed the gradient poorly.", "Where the asymmetry is near 1, Vzz's sign and axis say little.", "The remaining notes are on the crystal's structure and ground state.", "The electrons with a U may settle in several states, and this is the lowest that a search found in this cell."]}, "run_times": {"this_property": ["r²SCAN+U single point with electric field gradients (20 atoms, 144 k-points, spin-polarised, 800 eV cutoff): 76 s on 16 vCPUs (AMD EPYC).", "r²SCAN+U single point (20 atoms, 144 k-points, spin-polarised): 64 s on 16 vCPUs (AMD EPYC).", "Together these used 37 vCPU-minutes."]}}